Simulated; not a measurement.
{"formula": "SrLaIn2", "space_group": "P4/mmm", "property": "orbital make-up of the electronic states", "method": {"name": "r²SCAN, with Löwdin's projections of the states", "program": "our DFT code", "known_error": "In our tests on 61 crystals, our DFT code and VASP agreed within 0.05 eV on a centre and 1 point on a share nine times in ten, but another choice of orbitals often changes a share by 10 to 60% of itself, and typically moves a centre by 0.1 eV, or by 0.3 for an early metal's d and 0.7 for a metal's p."}, "notes": ["Our DFT code projects the states on free atoms' orbitals, made orthogonal by Löwdin's method, and our own script averages over energy, so counts and shares are approximate.", "A shell's centre is the mean energy of the middle 80% of its filled states, over all its element's atoms, and its marks are the means around their 10% and 90% points. Its count includes its share of the bonds, so a formally empty shell has one too.", "Energies are from the Fermi level, and states are counted down to −12 eV, or −17 for La 5d, In 5s and In 5p. A shell may have gaps between its marks, so its centre is a mean and needn't be a level. Weight in a distant band can pull a mark far out, and the centre too.", "Densities of states are of both spins, and are converged to about 5%, except beside narrow peaks and in dips. Those at the Fermi level are averaged over about 0.1 eV, so beside a steep edge they take in its tail.", "The rest of the states lies in shells that aren't named, such as most elements' outer s, or in no orbital, as between the atoms. Most metals' empty p shells aren't projected on, so their neighbours' counts and shares take in part of that weight.", "The empty d shell of Sr is projected on for the shares, and not for the counts.", "The d shells of Sr and La are wide enough to take in part of the neighbours' states, so their weight in the filled states and at the Fermi level can be too high.", "The f shell of La is empty in the free atom, so its count is mixed in from other states, and its weight in the filled states and at the Fermi level depends much on the projection.", "These states are calculated without spin–orbit coupling, which would split In 5p."], "caution": "The crystal's structure or ground state is in some doubt; see the notes after the results.", "values": {"filled_shells": {"La 5d": {"electrons_per_atom": 2.2, "centre_eV": -1.78, "lower_mark_eV": -5.2, "upper_mark_eV": -0.2}, "La 4f": {"electrons_per_atom": 0.1, "centre_eV": -0.83, "lower_mark_eV": -3.0, "upper_mark_eV": -0.1}, "In 5s": {"electrons_per_atom": 1.4, "centre_eV": -5.27, "lower_mark_eV": -6.2, "upper_mark_eV": -3.3}, "In 5p": {"electrons_per_atom": 2.3, "centre_eV": -1.34, "lower_mark_eV": -3.4, "upper_mark_eV": -0.3}}, "states_at_the_fermi_level_per_eV_per_atom": 0.6, "mean_states_per_eV_per_atom_in_ranges_from_the_fermi_level": {"−1.5 to 0 eV": 0.74, "−0.3 to 0 eV": 0.74, "0 to 0.3 eV": 0.54, "0 to 1.5 eV": 0.97}, "shares_at_the_fermi_level_percent": {"La 5d": 39, "In 5p": 36, "Sr 4d": 15, "La 4f": 4, "In 5s": 2, "the rest": 4}, "states_at_the_fermi_level_per_eV_per_atom_of_its_element": {"Sr 4d": 0.36, "La 5d": 0.95, "La 4f": 0.094, "In 5s": 0.028, "In 5p": 0.43}}, "structure": {"cell": {"a": 5.662, "c": 4.006}, "sites": [["Sr", "1a", 0, 0, 0], ["La", "1c", 0.5, 0.5, 0], ["In", "2e", 0, 0.5, 0.5]], "relaxed_in": "r²SCAN", "starting_structure": "a calculated one from the Alexandria database"}, "ground_state": {"method": "r²SCAN", "program": "our DFT code", "energy_above_hull_meV_per_atom": 31, "magnetic_order": "none"}, "notes_on_the_results": {"notes": ["Within 1.5 eV of the Fermi level the density of states, per eV and atom and averaged over about 0.1 eV, is highest (2.15) at the upper end of that range. Within 1.5 eV of the Fermi level it is lowest (0.51) at +0.10 eV.", "The remaining notes are on the crystal's structure and ground state.", "Another structure of this formula, one built by analogy with a form of SrLaGa₂, in space group P2_1/m, lies 24 meV per atom below the crystal."]}, "run_times": {"this_property": ["Our DFT code, r²SCAN single point with density of states, 2 runs (4 atoms, 441 k-points, 2,304-point k-mesh for the density of states): 22 to 24 s each on 4 vCPUs (AMD EPYC).", "Of these, the runs added for the analysis of the shells (methods run: r²SCAN) used 88 vCPU-seconds.", "Of these, the runs added for the analysis of the Fermi level (methods run: r²SCAN) used 96 vCPU-seconds.", "A calculation may also rest on runs that weren't added for it."]}}